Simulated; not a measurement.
{"formula": "LaRhBi2", "space_group": "I4/mmm", "property": "optical response and colour of a metal", "method": {"name": "r²SCAN+rVV10", "program": "dft", "known_error": "In our tests on 21 metals, its reflectance near 633 nm missed the measured one by 4 percentage points in the median, but by 19 to 28 in copper, TiN and AuAl₂, and in an earlier test by 38 in VN."}, "notes": ["The spectrum is that of independent particles, without local fields or spin–orbit coupling. The free electrons' damping isn't calculated, but taken as 0.1 eV. The transitions between bands are smeared by 0.1 eV, and their lifetimes, which would smooth peaks and dips, are left out.", "A reflectance is a flat surface's at normal incidence, and the colour is that of its mirror reflection in daylight. They and ε are means over polarisations. The film is free-standing and has that mean ε, and the sunlight is AM1.5G. The sphere is far smaller than the wavelength, and a value for a range is a mean over photon energy.", "These are the figures of the magnetic order that is given, and can change much with that order. The plasma energy and colour can be far off if the moments are false. r²SCAN+rVV10 misplaces the f levels of La, so the transitions from or to them are unreliable.", "The lowest plasmon is taken as the first energy at which ε₁ rises through zero with an ε₂ under 2, or under 5 if that zero is sharp. The strongest peak of energy loss can lie far higher. Over 8 eV ε₁ often grazes zero, so the plasmon can be many eV wide, and another zero could have counted. Its energy hasn't been tested against measurement.", "The remaining notes are on the crystal's structure and ground state.", "The magnetic orders were compared without spin–orbit coupling, which is strong on Rh, and can change which is lowest."], "caution": "The crystal's structure or ground state is in some doubt; see the notes after the results.", "structure": {"cell": {"a": 4.618, "c": 19.899}, "sites": [["La", "4e", 0, 0, 0.1307], ["Rh", "4d", 0, 0.5, 0.25], ["Bi", "4c", 0, 0.5, 0], ["Bi", "4e", 0, 0, 0.3245]], "relaxed_in": "r²SCAN+rVV10", "starting_structure": "a calculated one from the Alexandria database"}, "values": {"unscreened_plasma_energy_of_free_electrons_eV": 3.61, "least_unscreened_plasma_energy_over_polarisations_eV": 2.45, "polarisation_of_plasmon_and_onset": "across c", "lowest_plasmon_eV": 13.18, "interband_onset_eV": null, "reflectance_percent": {"450 nm": 46, "550 nm": 49, "633 nm": 53, "650 nm": 55}, "permittivity_at_633_nm": {"ε1": -2.9, "ε2": 13}, "interband_ε2": {"0.5 eV": 76, "0.75 eV": 54, "1 eV": 34, "1.25 eV": 23, "1.5 eV": 18, "2 eV": 13, "3 eV": 10, "5 eV": 8.5}, "plasmonic_quality_−ε1/ε2_at_633_nm": 0.22, "colour_CIELAB": {"L*": 76, "a*": 2, "b*": 4, "C*": 4}, "sunlight_absorbed_by_an_opaque_piece_percent": 41, "daylight_through_a_10_nm_film_percent": 33, "width_of_hyperbolic_range_eV": 0.0, "absorption_of_a_small_sphere_in_water_um2_per_um3": {"400 to 700 nm": 19, "700 to 1350 nm": 5.4}, "mean_interband_ε2_from_800_to_2500_nm": 38}, "ground_state": {"method": "r²SCAN+rVV10", "program": "dft", "energy_above_hull_meV_per_atom": 31, "magnetic_order": "ferromagnetic", "kind_of_order_is_decided_in_this_method": false}, "notes_on_the_results": {"notes": ["The free electrons' plasma energy is 3.61 eV (4.1 across c and 2.4 along c). The plasmon is given for light polarised across c, where the crystal conducts best. With the transitions between bands, the lowest plasmon lies at 13.18 eV, where that polarisation's ε₁ rises through zero and ε₂, with the free electrons' part, is 1.0.", "For light polarised across c, the ε₂ of the transitions between bands is already over 1 at 0.3 eV, the lowest energy that is looked at, so no onset is given. A clear window, in which it stays under 1 just above the plasmon, is looked for only where the plasmon lies under 5 eV.", "At 633 nm, by axis, ε is −6.8 + 14i across c and 4.8 + 12i along c. Depending on the polarisation, it reflects 60% across c and 41% along c, a contrast of 19 points.", "The absorption of a small sphere of it in water has no strong, clear peak between 0.5 and 5 eV, but rises to 60 μm² per μm³ by 5 eV. The sphere's plasmon needs ε₁ near −3.5 and a small ε₂.", "From 0.62 eV to 4.17 eV, ε₁ is negative for one polarisation and positive for another. But to count as hyperbolic it has to be larger in size than ε₂ in both, and no such range is 0.05 eV wide. Within that stretch it comes nearest at 2.03 eV, where ε is −6.0 + 13i across c and 5.6 + 12i along c.", "The remaining notes are on the crystal's structure and ground state.", "Another structure of this formula, one from Alexandria in space group P4/nmm, lies 11 meV per atom below the crystal.", "The magnetic order is undecided, since the lowest states are too close to rank with confidence. DFT often gives a metal weak moments that the real one lacks, so this one's may not be real."]}, "run_times": {"this_property": ["r²SCAN+rVV10 single point with independent-particle optics (8 atoms, 512 k-points, 153 bands, k·p interpolation between the k-points, spin-polarised): 78 s on 16 vCPUs (AMD EPYC)."]}}